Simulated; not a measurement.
{"material": "amorphous BaTiO₃ on GaN", "family": "amorphous insulators on GaN and silicon carbide", "design": {"channel": "GaN", "host": "Ti", "guest": "Ba", "share": 0.5, "nitrogen": 0}, "what": "one periodic stack of amorphous BaTiO₃ and GaN(0001), with two interfaces", "formula": "Ba20Ga120Ti20H18N120O69", "method": "Quenched from the melt with the learned potential PET-MAD, and partly relaxed in r²SCAN with the channel's inner planes held. The barriers use this stack's line-up, HSE06 edges for the channel, and dielectric-dependent PBE0 edges for the vibrating glass. The channel is two mirrored halves, whose backs are capped with hydrogen and face each other across a gap.", "check_against_measurements": {"summary": "Barriers for holes were compared with 18 photoemission values from three groups, mostly of simple oxides on GaN. A change of insulator within one group's values was 0.63 eV off, against 1.03 eV for predicting no change, but among the metal oxides alone it was hardly better than predicting no change. Barriers for electrons failed the same check (1.6 eV off, no better than no change), and oxynitrides, the interface's own dipole and the other properties are unchecked.", "properties": {"barrier for holes": {"bar": "missed, with an error in a change of 0.63 eV, where 0.5 was allowed and predicting no change gives 1.03", "least_change_taken_as_resolved": "0.65 eV"}}, "failed": {"barrier for electrons": "an error in a change of 1.63 eV, against a bar of 0.50 and 1.60 for predicting no change"}}, "known_limit": "Against 12 measured cases on GaN and SiC, ten of this method's conduction edges were within about 0.8 eV, as often high as low. MgO's was about 3 eV too low, and that of an oxide of Al and Ti 1.5 eV too high. So a change in the barrier for electrons between insulators was no better than predicting none.", "caveats": ["By our own rule, a cell is partly crystallised if its cations' strongest Bragg peak is over half a perfect crystal's. Glassy ones have 0.15 to 0.4 of it, and some lie between.", "The hybrid's gaps of these glasses can miss those of real films by about 2 eV either way. Silica's is 9.9 eV against a measured 8.9 (Afanas'ev and Stesmans, 2000), and MgO's barriers on GaN are 2.3 eV for holes and 0.1 for electrons, against a measured 1.2 and 2.8 (Supardan and colleagues, 2019)."], "against_photoemission": "This very pair wasn't compared. In the check's TiO₂ on GaN, the insulator's conduction edge over the channel's valence edge is 0.53 eV above one group's measured value, and the barrier for holes is 0.34 eV above one group's measured value. This design may miss by another amount.", "quench_ps": 13.8, "partly_crystallised": false, "strongest_bragg_peak_of_the_cations": 0.206, "barriers_ev": {"electrons": 1.322, "holes": 1.413}, "r2scan_gap_at_one_k_point_ev": 2.168, "largest_force_left_ev_angstrom": 0.108, "structure_from_learned_potential": {"lattice_angstrom": [[9.567, 5.524, 0.0], [-9.567, 5.524, 0.0], [0.0, 0.0, 48.486]], "sites_fractional": [["Ga", 0.9979, 0.5025, 0.5794], ["Ga", 0.163, 0.8287, 0.5779], ["Ga", 0.0027, 0.001, 0.5789], ["Ga", 0.1534, 0.3308, 0.5833], ["Ga", 0.3405, 0.6737, 0.5806], ["Ga", 0.33, 0.166, 0.58], ["Ga", 0.4924, 0.5011, 0.5817], ["Ga", 0.6691, 0.8585, 0.5762], ["Ga", 0.5021, 0.0024, 0.5683], ["Ga", 0.6608, 0.3287, 0.5813], ["Ga", 0.8276, 0.6676, 0.578], ["Ga", 0.8171, 0.1469, 0.5774], ["N", 0.169, 0.6659, 0.5658], ["N", 0.3308, 0.999, 0.5652], ["N", 0.1666, 0.1707, 0.5667], ["N", 0.3248, 0.4983, 0.5674], ["N", 0.4974, 0.8341, 0.5621], ["N", 0.4968, 0.3345, 0.5671], ["N", 0.661, 0.6764, 0.5675], ["N", 0.8446, 0.0018, 0.5625], ["N", 0.6665, 0.1704, 0.5631], ["N", 0.8266, 0.4982, 0.5663], ["N", 0.9985, 0.8323, 0.5651], ["N", 0.9851, 0.3272, 0.5669], ["Ga", 0.1674, 0.6661, 0.5256], ["Ga", 0.3303, 0.0002, 0.5242], ["Ga", 0.1664, 0.1683, 0.5262], ["Ga", 0.3316, 0.4989, 0.5268], ["Ga", 0.499, 0.8304, 0.5228], ["Ga", 0.4999, 0.3339, 0.5264], ["Ga", 0.6651, 0.6671, 0.5261], ["Ga", 0.8356, 0.0005, 0.5235], ["Ga", 0.6698, 0.1705, 0.5234], ["Ga", 0.8325, 0.4992, 0.5259], ["Ga", 0.9992, 0.8334, 0.5251], ["Ga", 0.9991, 0.3329, 0.5263], ["N", 0.0, 0.5, 0.5119], ["N", 0.1667, 0.8333, 0.5119], ["N", 0.0, 0.0, 0.5119], ["N", 0.1667, 0.3333, 0.5119], ["N", 0.3333, 0.6667, 0.5119], ["N", 0.3333, 0.1667, 0.5119], ["N", 0.5, 0.5, 0.5119], ["N", 0.6667, 0.8333, 0.5119], ["N", 0.5, 0.0, 0.5119], ["N", 0.6667, 0.3333, 0.5119], ["N", 0.8333, 0.6667, 0.5119], ["N", 0.8333, 0.1667, 0.5119], ["Ga", 0.0, 0.5, 0.4715], ["Ga", 0.1667, 0.8333, 0.4715], ["Ga", 0.0, 0.0, 0.4715], ["Ga", 0.1667, 0.3333, 0.4715], ["Ga", 0.3333, 0.6667, 0.4715], ["Ga", 0.3333, 0.1667, 0.4715], ["Ga", 0.5, 0.5, 0.4715], ["Ga", 0.6667, 0.8333, 0.4715], ["Ga", 0.5, 0.0, 0.4715], ["Ga", 0.6667, 0.3333, 0.4715], ["Ga", 0.8333, 0.6667, 0.4715], ["Ga", 0.8333, 0.1667, 0.4715], ["N", 0.1667, 0.6667, 0.4583], ["N", 0.3333, 1.0, 0.4583], ["N", 0.1667, 0.1667, 0.4583], ["N", 0.3333, 0.5, 0.4583], ["N", 0.5, 0.8333, 0.4583], ["N", 0.5, 0.3333, 0.4583], ["N", 0.6667, 0.6667, 0.4583], ["N", 0.8333, 1.0, 0.4583], ["N", 0.6667, 0.1667, 0.4583], ["N", 0.8333, 0.5, 0.4583], ["N", 0.0, 0.8333, 0.4583], ["N", 1.0, 0.3333, 0.4583], ["Ga", 0.1667, 0.6667, 0.418], ["Ga", 0.3333, 1.0, 0.418], ["Ga", 0.1667, 0.1667, 0.418], ["Ga", 0.3333, 0.5, 0.418], ["Ga", 0.5, 0.8333, 0.418], ["Ga", 0.5, 0.3333, 0.418], ["Ga", 0.6667, 0.6667, 0.418], ["Ga", 0.8333, 1.0, 0.418], ["Ga", 0.6667, 0.1667, 0.418], ["Ga", 0.8333, 0.5, 0.418], ["Ga", 0.0, 0.8333, 0.418], ["Ga", 1.0, 0.3333, 0.418], ["N", 0.0, 0.5, 0.4048], ["N", 0.1667, 0.8333, 0.4048], ["N", 0.0, 0.0, 0.4048], ["N", 0.1667, 0.3333, 0.4048], ["N", 0.3333, 0.6667, 0.4048], ["N", 0.3333, 0.1667, 0.4048], ["N", 0.5, 0.5, 0.4048], ["N", 0.6667, 0.8333, 0.4048], ["N", 0.5, 0.0, 0.4048], ["N", 0.6667, 0.3333, 0.4048], ["N", 0.8333, 0.6667, 0.4048], ["N", 0.8333, 0.1667, 0.4048], ["Ga", 0.0, 0.5, 0.3644], ["Ga", 0.1667, 0.8333, 0.3644], ["Ga", 0.0, 0.0, 0.3644], ["Ga", 0.1667, 0.3333, 0.3644], ["Ga", 0.3333, 0.6667, 0.3644], ["Ga", 0.3333, 0.1667, 0.3644], ["Ga", 0.5, 0.5, 0.3644], ["Ga", 0.6667, 0.8333, 0.3644], ["Ga", 0.5, 0.0, 0.3644], ["Ga", 0.6667, 0.3333, 0.3644], ["Ga", 0.8333, 0.6667, 0.3644], ["Ga", 0.8333, 0.1667, 0.3644], ["N", 0.1667, 0.6667, 0.3512], ["N", 0.3333, 1.0, 0.3512], ["N", 0.1667, 0.1667, 0.3512], ["N", 0.3333, 0.5, 0.3512], ["N", 0.5, 0.8333, 0.3512], ["N", 0.5, 0.3333, 0.3512], ["N", 0.6667, 0.6667, 0.3512], ["N", 0.8333, 1.0, 0.3512], ["N", 0.6667, 0.1667, 0.3512], ["N", 0.8333, 0.5, 0.3512], ["N", 0.0, 0.8333, 0.3512], ["N", 1.0, 0.3333, 0.3512], ["H", 0.3333, 1.0, 0.3302], ["H", 0.1667, 0.1667, 0.3302], ["H", 0.3333, 0.5, 0.3302], ["H", 0.5, 0.8333, 0.3302], ["H", 0.6667, 0.6667, 0.3302], ["H", 0.6667, 0.1667, 0.3302], ["H", 0.8333, 0.5, 0.3302], ["H", 0.0, 0.8333, 0.3302], ["H", 1.0, 0.3333, 0.3302], ["Ga", 0.999, 0.4981, 0.0006], ["Ga", 0.1532, 0.8453, 0.9998], ["Ga", 0.0139, 0.9932, 0.0019], ["Ga", 0.1623, 0.329, 0.9997], ["Ga", 0.3288, 0.6667, 0.0017], ["Ga", 0.3344, 0.166, 0.9991], ["Ga", 0.496, 0.4981, 0.0002], ["Ga", 0.6618, 0.8282, 0.0007], ["Ga", 0.499, 0.0002, 0.0008], ["Ga", 0.6724, 0.3381, 0.9993], ["Ga", 0.8273, 0.6645, 0.0011], ["Ga", 0.8349, 0.1608, 0.9971], ["N", 0.1627, 0.6741, 0.0119], ["N", 0.3314, 0.9993, 0.0127], ["N", 0.1701, 0.1676, 0.014], ["N", 0.3283, 0.499, 0.0133], ["N", 0.4981, 0.8334, 0.0139], ["N", 0.5024, 0.3331, 0.0128], ["N", 0.6606, 0.6623, 0.0135], ["N", 0.8377, 0.9935, 0.0116], ["N", 0.6685, 0.1665, 0.0119], ["N", 0.8355, 0.5019, 0.014], ["N", 0.9873, 0.8214, 0.017], ["N", 0.9973, 0.3302, 0.0127], ["Ga", 0.1655, 0.6681, 0.053], ["Ga", 0.333, 0.0001, 0.0533], ["Ga", 0.1677, 0.1673, 0.0538], ["Ga", 0.3327, 0.4994, 0.0535], ["Ga", 0.5, 0.8335, 0.0539], ["Ga", 0.5006, 0.3331, 0.053], ["Ga", 0.6662, 0.6661, 0.0537], ["Ga", 0.8343, 0.9994, 0.0527], ["Ga", 0.6678, 0.1674, 0.0527], ["Ga", 0.8338, 0.5006, 0.0537], ["Ga", 0.9985, 0.8316, 0.0555], ["Ga", 0.9995, 0.3324, 0.0531], ["N", 0.0, 0.5, 0.0668], ["N", 0.1667, 0.8333, 0.0668], ["N", 0.0, 0.0, 0.0668], ["N", 0.1667, 0.3333, 0.0668], ["N", 0.3333, 0.6667, 0.0668], ["N", 0.3333, 0.1667, 0.0668], ["N", 0.5, 0.5, 0.0668], ["N", 0.6667, 0.8333, 0.0668], ["N", 0.5, 0.0, 0.0668], ["N", 0.6667, 0.3333, 0.0668], ["N", 0.8333, 0.6667, 0.0668], ["N", 0.8333, 0.1667, 0.0668], ["Ga", 0.0, 0.5, 0.1071], ["Ga", 0.1667, 0.8333, 0.1071], ["Ga", 0.0, 0.0, 0.1071], ["Ga", 0.1667, 0.3333, 0.1071], ["Ga", 0.3333, 0.6667, 0.1071], ["Ga", 0.3333, 0.1667, 0.1071], ["Ga", 0.5, 0.5, 0.1071], ["Ga", 0.6667, 0.8333, 0.1071], ["Ga", 0.5, 0.0, 0.1071], ["Ga", 0.6667, 0.3333, 0.1071], ["Ga", 0.8333, 0.6667, 0.1071], ["Ga", 0.8333, 0.1667, 0.1071], ["N", 0.1667, 0.6667, 0.1203], ["N", 0.3333, 1.0, 0.1203], ["N", 0.1667, 0.1667, 0.1203], ["N", 0.3333, 0.5, 0.1203], ["N", 0.5, 0.8333, 0.1203], ["N", 0.5, 0.3333, 0.1203], ["N", 0.6667, 0.6667, 0.1203], ["N", 0.8333, 1.0, 0.1203], ["N", 0.6667, 0.1667, 0.1203], ["N", 0.8333, 0.5, 0.1203], ["N", 0.0, 0.8333, 0.1203], ["N", 1.0, 0.3333, 0.1203], ["Ga", 0.1667, 0.6667, 0.1607], ["Ga", 0.3333, 1.0, 0.1607], ["Ga", 0.1667, 0.1667, 0.1607], ["Ga", 0.3333, 0.5, 0.1607], ["Ga", 0.5, 0.8333, 0.1607], ["Ga", 0.5, 0.3333, 0.1607], ["Ga", 0.6667, 0.6667, 0.1607], ["Ga", 0.8333, 1.0, 0.1607], ["Ga", 0.6667, 0.1667, 0.1607], ["Ga", 0.8333, 0.5, 0.1607], ["Ga", 0.0, 0.8333, 0.1607], ["Ga", 1.0, 0.3333, 0.1607], ["N", 0.0, 0.5, 0.1739], ["N", 0.1667, 0.8333, 0.1739], ["N", 0.0, 0.0, 0.1739], ["N", 0.1667, 0.3333, 0.1739], ["N", 0.3333, 0.6667, 0.1739], ["N", 0.3333, 0.1667, 0.1739], ["N", 0.5, 0.5, 0.1739], ["N", 0.6667, 0.8333, 0.1739], ["N", 0.5, 0.0, 0.1739], ["N", 0.6667, 0.3333, 0.1739], ["N", 0.8333, 0.6667, 0.1739], ["N", 0.8333, 0.1667, 0.1739], ["Ga", 0.0, 0.5, 0.2143], ["Ga", 0.1667, 0.8333, 0.2143], ["Ga", 0.0, 0.0, 0.2143], ["Ga", 0.1667, 0.3333, 0.2143], ["Ga", 0.3333, 0.6667, 0.2143], ["Ga", 0.3333, 0.1667, 0.2143], ["Ga", 0.5, 0.5, 0.2143], ["Ga", 0.6667, 0.8333, 0.2143], ["Ga", 0.5, 0.0, 0.2143], ["Ga", 0.6667, 0.3333, 0.2143], ["Ga", 0.8333, 0.6667, 0.2143], ["Ga", 0.8333, 0.1667, 0.2143], ["N", 0.1667, 0.6667, 0.2275], ["N", 0.3333, 1.0, 0.2275], ["N", 0.1667, 0.1667, 0.2275], ["N", 0.3333, 0.5, 0.2275], ["N", 0.5, 0.8333, 0.2275], ["N", 0.5, 0.3333, 0.2275], ["N", 0.6667, 0.6667, 0.2275], ["N", 0.8333, 1.0, 0.2275], ["N", 0.6667, 0.1667, 0.2275], ["N", 0.8333, 0.5, 0.2275], ["N", 0.0, 0.8333, 0.2275], ["N", 1.0, 0.3333, 0.2275], ["H", 0.3333, 1.0, 0.2485], ["H", 0.1667, 0.1667, 0.2485], ["H", 0.3333, 0.5, 0.2485], ["H", 0.5, 0.8333, 0.2485], ["H", 0.6667, 0.6667, 0.2485], ["H", 0.6667, 0.1667, 0.2485], ["H", 0.8333, 0.5, 0.2485], ["H", 0.0, 0.8333, 0.2485], ["H", 1.0, 0.3333, 0.2485], ["O", 0.0546, 0.8644, 0.7966], ["Ti", 0.0436, 0.4464, 0.7211], ["Ti", 0.3293, 0.3259, 0.9477], ["Ti", 0.9556, 0.906, 0.8684], ["Ba", 0.8571, 0.2932, 0.6407], ["Ba", 0.6143, 0.7187, 0.8386], ["O", 0.6192, 0.7984, 0.963], ["Ba", 0.4423, 0.0577, 0.8337], ["O", 0.1529, 0.5151, 0.9083], ["O", 0.9079, 0.0174, 0.8454], ["O", 0.2919, 0.369, 0.6805], ["Ba", 0.2477, 0.5379, 0.6491], ["Ti", 0.4903, 0.8357, 0.9462], ["O", 0.3507, 0.3427, 0.9114], ["O", 0.7873, 0.4975, 0.9122], ["O", 0.6989, 0.0004, 0.6053], ["O", 0.5414, 0.3274, 0.8358], ["O", 0.9618, 0.535, 0.7374], ["O", 0.8257, 0.6653, 0.6163], ["O", 0.8345, 0.1307, 0.9607], ["Ti", 0.5174, 0.644, 0.7746], ["O", 0.4758, 0.4845, 0.9623], ["O", 0.6379, 0.0977, 0.6801], ["O", 0.5459, 0.4261, 0.7059], ["O", 0.7022, 0.2001, 0.7406], ["O", 0.5059, 0.6412, 0.6814], ["O", 0.6155, 0.9515, 0.8558], ["O", 0.1693, 0.3062, 0.9622], ["O", 0.0591, 0.017, 0.8959], ["O", 0.639, 0.2689, 0.6168], ["Ba", 0.8148, 0.0492, 0.7709], ["O", 0.8592, 0.5247, 0.6624], ["O", 0.3414, 0.9694, 0.7187], ["Ba", 0.2494, 0.9775, 0.9239], ["O", 0.824, 0.6718, 0.9619], ["O", 0.2789, 0.8072, 0.6729], ["Ba", 0.873, 0.3985, 0.7835], ["O", 0.2326, 0.0574, 0.6698], ["O", 0.3264, 0.813, 0.8646], ["O", 0.7733, 0.1857, 0.8194], ["O", 0.0086, 0.4998, 0.9616], ["O", 0.8511, 0.2218, 0.8765], ["O", 0.1217, 0.6368, 0.8067], ["Ba", 0.6531, 0.7442, 0.6373], ["Ti", 0.1359, 0.9726, 0.6346], ["Ti", 0.7614, 0.1613, 0.7082], ["O", 0.3216, 0.6752, 0.9632], ["O", 0.7916, 0.7847, 0.8828], ["Ti", 0.496, 0.9076, 0.8871], ["O", 0.0734, 0.105, 0.7692], ["O", 0.0288, 0.3171, 0.7476], ["O", 0.344, 0.783, 0.9168], ["O", 0.4954, 0.0643, 0.8916], ["O", 0.8534, 0.5777, 0.8181], ["O", 0.377, 0.6522, 0.7949], ["Ba", 0.4614, 0.21, 0.7403], ["O", 0.2166, 0.571, 0.7136], ["O", 0.4413, 0.6601, 0.8811], ["Ti", 0.8678, 0.5508, 0.9451], ["O", 0.9363, 0.3101, 0.6938], ["Ti", 0.1747, 0.2937, 0.7647], ["Ba", 0.7131, 0.2028, 0.9278], ["O", 0.3041, 0.1154, 0.6171], ["Ti", 0.1642, 0.6164, 0.9381], ["Ba", 0.1815, 0.7874, 0.7562], ["Ti", 0.2731, 0.6415, 0.8801], ["Ba", 0.8274, 0.6302, 0.7049], ["Ti", 0.4215, 0.4854, 0.7053], ["O", 0.551, 0.52, 0.7943], ["O", 0.4901, 0.9823, 0.9619], ["Ba", 0.167, 0.2826, 0.8725], ["O", 0.0185, 0.8147, 0.6601], ["O", 0.3529, 0.456, 0.8345], ["Ba", 0.7908, 0.4228, 0.8614], ["O", 0.064, 0.838, 0.716], ["O", 0.1, 0.9458, 0.9719], ["Ti", 0.4271, 0.3679, 0.8162], ["O", 0.126, 0.3784, 0.797], ["O", 0.0031, 0.9929, 0.6178], ["O", 0.1499, 0.8305, 0.6162], ["O", 0.4852, 0.6232, 0.7383], ["Ti", 0.1908, 0.0663, 0.796], ["O", 0.0306, 0.798, 0.8547], ["O", 0.6149, 0.916, 0.9162], ["Ti", 0.9568, 0.6536, 0.6369], ["Ba", 0.4731, 0.8241, 0.7079], ["Ti", 0.2212, 0.5366, 0.8154], ["Ba", 0.5959, 0.593, 0.9161], ["Ti", 0.207, 0.9012, 0.691], ["O", 0.1649, 0.5193, 0.8525], ["Ba", 0.4774, 0.3222, 0.6505], ["O", 0.1058, 0.3253, 0.619], ["O", 0.0668, 0.7038, 0.9318], ["O", 0.3264, 0.034, 0.7845], ["Ti", 0.0219, 0.7239, 0.8205], ["O", 0.7274, 0.3847, 0.963], ["O", 0.7958, 0.0243, 0.717], ["Ba", 0.8772, 0.9532, 0.9383], ["O", 0.3168, 0.2732, 0.7853], ["O", 0.009, 0.5387, 0.6171], ["O", 0.6582, 0.8067, 0.7846], ["O", 0.2372, 0.1267, 0.8305], ["Ba", 0.4555, 0.9752, 0.6352], ["O", 0.2789, 0.3301, 0.7343], ["O", 0.4055, 0.7349, 0.6156], ["Ba", 0.0831, 0.1462, 0.699], ["O", 0.4927, 0.5073, 0.6191], ["O", 0.3573, 0.1859, 0.961], ["Ti", 0.7955, 0.1005, 0.8492]]}, "structure_after_r2scan": {"lattice_angstrom": [[9.567, 5.524, 0.0], [-9.567, 5.524, 0.0], [0.0, 0.0, 48.486]], "sites_fractional": [["Ga", 0.0015, 0.5033, 0.5792], ["Ga", 0.1656, 0.829, 0.5777], ["Ga", 0.0056, 0.001, 0.5788], ["Ga", 0.1573, 0.3316, 0.5834], ["Ga", 0.3435, 0.6741, 0.5806], ["Ga", 0.3324, 0.1665, 0.5797], ["Ga", 0.4957, 0.5017, 0.5819], ["Ga", 0.6715, 0.8577, 0.5765], ["Ga", 0.5024, 0.0019, 0.5683], ["Ga", 0.6646, 0.3285, 0.5812], ["Ga", 0.8312, 0.6672, 0.5783], ["Ga", 0.8191, 0.1462, 0.5777], ["N", 0.172, 0.6666, 0.5656], ["N", 0.3319, 0.9991, 0.5649], ["N", 0.1688, 0.171, 0.5666], ["N", 0.3282, 0.4989, 0.5673], ["N", 0.5005, 0.8349, 0.5621], ["N", 0.5001, 0.335, 0.5672], ["N", 0.6648, 0.6766, 0.5678], ["N", 0.8466, 0.0017, 0.5626], ["N", 0.6682, 0.169, 0.5631], ["N", 0.8299, 0.4988, 0.5662], ["N", 0.0008, 0.8322, 0.5651], ["N", 0.9876, 0.3269, 0.5673], ["Ga", 0.1679, 0.6662, 0.5255], ["Ga", 0.3304, 0.0002, 0.5241], ["Ga", 0.1667, 0.1684, 0.5262], ["Ga", 0.332, 0.4989, 0.5269], ["Ga", 0.4992, 0.8304, 0.5229], ["Ga", 0.5003, 0.3341, 0.5265], ["Ga", 0.6658, 0.6673, 0.5263], ["Ga", 0.8358, 0.0005, 0.5236], ["Ga", 0.67, 0.1704, 0.5235], ["Ga", 0.8329, 0.4994, 0.5259], ["Ga", 0.9994, 0.8334, 0.5252], ["Ga", 0.9991, 0.3327, 0.5265], ["N", 0.0, 0.5, 0.5119], ["N", 0.1667, 0.8333, 0.5119], ["N", 0.0, 0.0, 0.5119], ["N", 0.1667, 0.3333, 0.5119], ["N", 0.3333, 0.6667, 0.5119], ["N", 0.3333, 0.1667, 0.5119], ["N", 0.5, 0.5, 0.5119], ["N", 0.6667, 0.8333, 0.5119], ["N", 0.5, 0.0, 0.5119], ["N", 0.6667, 0.3333, 0.5119], ["N", 0.8333, 0.6667, 0.5119], ["N", 0.8333, 0.1667, 0.5119], ["Ga", 0.0, 0.5, 0.4715], ["Ga", 0.1667, 0.8333, 0.4715], ["Ga", 0.0, 0.0, 0.4715], ["Ga", 0.1667, 0.3333, 0.4715], ["Ga", 0.3333, 0.6667, 0.4715], ["Ga", 0.3333, 0.1667, 0.4715], ["Ga", 0.5, 0.5, 0.4715], ["Ga", 0.6667, 0.8333, 0.4715], ["Ga", 0.5, 0.0, 0.4715], ["Ga", 0.6667, 0.3333, 0.4715], ["Ga", 0.8333, 0.6667, 0.4715], ["Ga", 0.8333, 0.1667, 0.4715], ["N", 0.1667, 0.6667, 0.4583], ["N", 0.3333, 1.0, 0.4583], ["N", 0.1667, 0.1667, 0.4583], ["N", 0.3333, 0.5, 0.4583], ["N", 0.5, 0.8333, 0.4583], ["N", 0.5, 0.3333, 0.4583], ["N", 0.6667, 0.6667, 0.4583], ["N", 0.8333, 1.0, 0.4583], ["N", 0.6667, 0.1667, 0.4583], ["N", 0.8333, 0.5, 0.4583], ["N", 0.0, 0.8333, 0.4583], ["N", 1.0, 0.3333, 0.4583], ["Ga", 0.1667, 0.6667, 0.418], ["Ga", 0.3333, 1.0, 0.418], ["Ga", 0.1667, 0.1667, 0.418], ["Ga", 0.3333, 0.5, 0.418], ["Ga", 0.5, 0.8333, 0.418], ["Ga", 0.5, 0.3333, 0.418], ["Ga", 0.6667, 0.6667, 0.418], ["Ga", 0.8333, 1.0, 0.418], ["Ga", 0.6667, 0.1667, 0.418], ["Ga", 0.8333, 0.5, 0.418], ["Ga", 0.0, 0.8333, 0.418], ["Ga", 1.0, 0.3333, 0.418], ["N", 0.0, 0.5, 0.4048], ["N", 0.1667, 0.8333, 0.4048], ["N", 0.0, 0.0, 0.4048], ["N", 0.1667, 0.3333, 0.4048], ["N", 0.3333, 0.6667, 0.4048], ["N", 0.3333, 0.1667, 0.4048], ["N", 0.5, 0.5, 0.4048], ["N", 0.6667, 0.8333, 0.4048], ["N", 0.5, 0.0, 0.4048], ["N", 0.6667, 0.3333, 0.4048], ["N", 0.8333, 0.6667, 0.4048], ["N", 0.8333, 0.1667, 0.4048], ["Ga", 0.0, 0.5, 0.3644], ["Ga", 0.1667, 0.8333, 0.3644], ["Ga", 0.0, 0.0, 0.3644], ["Ga", 0.1667, 0.3333, 0.3644], ["Ga", 0.3333, 0.6667, 0.3644], ["Ga", 0.3333, 0.1667, 0.3644], ["Ga", 0.5, 0.5, 0.3644], ["Ga", 0.6667, 0.8333, 0.3644], ["Ga", 0.5, 0.0, 0.3644], ["Ga", 0.6667, 0.3333, 0.3644], ["Ga", 0.8333, 0.6667, 0.3644], ["Ga", 0.8333, 0.1667, 0.3644], ["N", 0.1667, 0.6667, 0.3512], ["N", 0.3333, 1.0, 0.3512], ["N", 0.1667, 0.1667, 0.3512], ["N", 0.3333, 0.5, 0.3512], ["N", 0.5, 0.8333, 0.3512], ["N", 0.5, 0.3333, 0.3512], ["N", 0.6667, 0.6667, 0.3512], ["N", 0.8333, 1.0, 0.3512], ["N", 0.6667, 0.1667, 0.3512], ["N", 0.8333, 0.5, 0.3512], ["N", 0.0, 0.8333, 0.3512], ["N", 1.0, 0.3333, 0.3512], ["H", 0.3333, 1.0, 0.3302], ["H", 0.1667, 0.1667, 0.3302], ["H", 0.3333, 0.5, 0.3302], ["H", 0.5, 0.8333, 0.3302], ["H", 0.6667, 0.6667, 0.3302], ["H", 0.6667, 0.1667, 0.3302], ["H", 0.8333, 0.5, 0.3302], ["H", 0.0, 0.8333, 0.3302], ["H", 1.0, 0.3333, 0.3302], ["Ga", 0.0015, 0.4986, 0.0007], ["Ga", 0.1548, 0.8457, 0.9997], ["Ga", 0.0155, 0.9936, 0.0018], ["Ga", 0.1643, 0.33, 0.9996], ["Ga", 0.3308, 0.6676, 0.0016], ["Ga", 0.3364, 0.1672, 0.9993], ["Ga", 0.4977, 0.4989, 0.0004], ["Ga", 0.6636, 0.8287, 0.0006], ["Ga", 0.5006, 0.0011, 0.0006], ["Ga", 0.6746, 0.3389, 0.9989], ["Ga", 0.8294, 0.6652, 0.001], ["Ga", 0.837, 0.1615, 0.997], ["N", 0.1647, 0.6747, 0.0119], ["N", 0.333, 0.9999, 0.0127], ["N", 0.1716, 0.1684, 0.0139], ["N", 0.3301, 0.4999, 0.0133], ["N", 0.5001, 0.8344, 0.0138], ["N", 0.5048, 0.3342, 0.0128], ["N", 0.6628, 0.6631, 0.0135], ["N", 0.8394, 0.994, 0.0115], ["N", 0.6703, 0.1673, 0.0118], ["N", 0.8377, 0.5027, 0.0139], ["N", 0.9892, 0.8222, 0.0171], ["N", 0.9991, 0.3308, 0.0127], ["Ga", 0.1658, 0.6684, 0.053], ["Ga", 0.3332, 0.0001, 0.0533], ["Ga", 0.1678, 0.1674, 0.0538], ["Ga", 0.3327, 0.4995, 0.0535], ["Ga", 0.5002, 0.8337, 0.0539], ["Ga", 0.5011, 0.3333, 0.0531], ["Ga", 0.6665, 0.6662, 0.0537], ["Ga", 0.8346, 0.9995, 0.0526], ["Ga", 0.6679, 0.1675, 0.0526], ["Ga", 0.8339, 0.5007, 0.0537], ["Ga", 0.9986, 0.8316, 0.0555], ["Ga", 0.9997, 0.3324, 0.0531], ["N", 0.0, 0.5, 0.0668], ["N", 0.1667, 0.8333, 0.0668], ["N", 0.0, 0.0, 0.0668], ["N", 0.1667, 0.3333, 0.0668], ["N", 0.3333, 0.6667, 0.0668], ["N", 0.3333, 0.1667, 0.0668], ["N", 0.5, 0.5, 0.0668], ["N", 0.6667, 0.8333, 0.0668], ["N", 0.5, 0.0, 0.0668], ["N", 0.6667, 0.3333, 0.0668], ["N", 0.8333, 0.6667, 0.0668], ["N", 0.8333, 0.1667, 0.0668], ["Ga", 0.0, 0.5, 0.1071], ["Ga", 0.1667, 0.8333, 0.1071], ["Ga", 0.0, 0.0, 0.1071], ["Ga", 0.1667, 0.3333, 0.1071], ["Ga", 0.3333, 0.6667, 0.1071], ["Ga", 0.3333, 0.1667, 0.1071], ["Ga", 0.5, 0.5, 0.1071], ["Ga", 0.6667, 0.8333, 0.1071], ["Ga", 0.5, 0.0, 0.1071], ["Ga", 0.6667, 0.3333, 0.1071], ["Ga", 0.8333, 0.6667, 0.1071], ["Ga", 0.8333, 0.1667, 0.1071], ["N", 0.1667, 0.6667, 0.1203], ["N", 0.3333, 1.0, 0.1203], ["N", 0.1667, 0.1667, 0.1203], ["N", 0.3333, 0.5, 0.1203], ["N", 0.5, 0.8333, 0.1203], ["N", 0.5, 0.3333, 0.1203], ["N", 0.6667, 0.6667, 0.1203], ["N", 0.8333, 1.0, 0.1203], ["N", 0.6667, 0.1667, 0.1203], ["N", 0.8333, 0.5, 0.1203], ["N", 0.0, 0.8333, 0.1203], ["N", 1.0, 0.3333, 0.1203], ["Ga", 0.1667, 0.6667, 0.1607], ["Ga", 0.3333, 1.0, 0.1607], ["Ga", 0.1667, 0.1667, 0.1607], ["Ga", 0.3333, 0.5, 0.1607], ["Ga", 0.5, 0.8333, 0.1607], ["Ga", 0.5, 0.3333, 0.1607], ["Ga", 0.6667, 0.6667, 0.1607], ["Ga", 0.8333, 1.0, 0.1607], ["Ga", 0.6667, 0.1667, 0.1607], ["Ga", 0.8333, 0.5, 0.1607], ["Ga", 0.0, 0.8333, 0.1607], ["Ga", 1.0, 0.3333, 0.1607], ["N", 0.0, 0.5, 0.1739], ["N", 0.1667, 0.8333, 0.1739], ["N", 0.0, 0.0, 0.1739], ["N", 0.1667, 0.3333, 0.1739], ["N", 0.3333, 0.6667, 0.1739], ["N", 0.3333, 0.1667, 0.1739], ["N", 0.5, 0.5, 0.1739], ["N", 0.6667, 0.8333, 0.1739], ["N", 0.5, 0.0, 0.1739], ["N", 0.6667, 0.3333, 0.1739], ["N", 0.8333, 0.6667, 0.1739], ["N", 0.8333, 0.1667, 0.1739], ["Ga", 0.0, 0.5, 0.2143], ["Ga", 0.1667, 0.8333, 0.2143], ["Ga", 0.0, 0.0, 0.2143], ["Ga", 0.1667, 0.3333, 0.2143], ["Ga", 0.3333, 0.6667, 0.2143], ["Ga", 0.3333, 0.1667, 0.2143], ["Ga", 0.5, 0.5, 0.2143], ["Ga", 0.6667, 0.8333, 0.2143], ["Ga", 0.5, 0.0, 0.2143], ["Ga", 0.6667, 0.3333, 0.2143], ["Ga", 0.8333, 0.6667, 0.2143], ["Ga", 0.8333, 0.1667, 0.2143], ["N", 0.1667, 0.6667, 0.2275], ["N", 0.3333, 1.0, 0.2275], ["N", 0.1667, 0.1667, 0.2275], ["N", 0.3333, 0.5, 0.2275], ["N", 0.5, 0.8333, 0.2275], ["N", 0.5, 0.3333, 0.2275], ["N", 0.6667, 0.6667, 0.2275], ["N", 0.8333, 1.0, 0.2275], ["N", 0.6667, 0.1667, 0.2275], ["N", 0.8333, 0.5, 0.2275], ["N", 0.0, 0.8333, 0.2275], ["N", 1.0, 0.3333, 0.2275], ["H", 0.3333, 1.0, 0.2485], ["H", 0.1667, 0.1667, 0.2485], ["H", 0.3333, 0.5, 0.2485], ["H", 0.5, 0.8333, 0.2485], ["H", 0.6667, 0.6667, 0.2485], ["H", 0.6667, 0.1667, 0.2485], ["H", 0.8333, 0.5, 0.2485], ["H", 0.0, 0.8333, 0.2485], ["H", 1.0, 0.3333, 0.2485], ["O", 0.0909, 0.8813, 0.7988], ["Ti", 0.0697, 0.4503, 0.7208], ["Ti", 0.333, 0.3282, 0.948], ["Ti", 0.9698, 0.9058, 0.87], ["Ba", 0.8707, 0.2987, 0.6408], ["Ba", 0.6314, 0.7195, 0.8394], ["O", 0.6243, 0.8002, 0.9628], ["Ba", 0.4786, 0.0708, 0.8331], ["O", 0.1607, 0.5181, 0.9081], ["O", 0.929, 0.0198, 0.8466], ["O", 0.3158, 0.3765, 0.6802], ["Ba", 0.2624, 0.542, 0.6499], ["Ti", 0.4968, 0.8392, 0.9461], ["O", 0.3597, 0.3458, 0.9119], ["O", 0.7981, 0.4989, 0.9124], ["O", 0.7044, 0.9993, 0.6058], ["O", 0.5771, 0.3412, 0.8368], ["O", 0.9941, 0.5437, 0.7376], ["O", 0.8348, 0.6655, 0.6166], ["O", 0.8396, 0.1329, 0.9606], ["Ti", 0.5471, 0.6513, 0.7762], ["O", 0.4797, 0.486, 0.9626], ["O", 0.6577, 0.1032, 0.6804], ["O", 0.5695, 0.4391, 0.7055], ["O", 0.7297, 0.2078, 0.7408], ["O", 0.5253, 0.6519, 0.6822], ["O", 0.634, 0.9574, 0.8562], ["O", 0.1738, 0.3133, 0.962], ["O", 0.0729, 0.0204, 0.8971], ["O", 0.65, 0.2711, 0.6168], ["Ba", 0.8424, 0.0533, 0.7699], ["O", 0.8789, 0.531, 0.663], ["O", 0.3634, 0.9825, 0.7185], ["Ba", 0.2607, 0.9807, 0.9247], ["O", 0.8291, 0.6726, 0.9619], ["O", 0.2959, 0.8136, 0.6734], ["Ba", 0.9117, 0.4071, 0.7838], ["O", 0.2505, 0.0636, 0.6694], ["O", 0.3428, 0.8142, 0.8635], ["O", 0.7965, 0.1808, 0.818], ["O", 0.0143, 0.5019, 0.9617], ["O", 0.8693, 0.2286, 0.8755], ["O", 0.1618, 0.6567, 0.8072], ["Ba", 0.6653, 0.7465, 0.6376], ["Ti", 0.1456, 0.9753, 0.6346], ["Ti", 0.7837, 0.1671, 0.708], ["O", 0.3266, 0.6795, 0.9632], ["O", 0.8058, 0.7875, 0.8845], ["Ti", 0.5081, 0.9116, 0.8868], ["O", 0.1033, 0.1148, 0.7704], ["O", 0.0566, 0.3207, 0.747], ["O", 0.3534, 0.7859, 0.9164], ["O", 0.5054, 0.0672, 0.8908], ["O", 0.8915, 0.5887, 0.8167], ["O", 0.4236, 0.6756, 0.7998], ["Ba", 0.4922, 0.2256, 0.7403], ["O", 0.2425, 0.567, 0.7116], ["O", 0.4566, 0.6629, 0.8822], ["Ti", 0.8754, 0.5523, 0.9455], ["O", 0.9585, 0.3155, 0.6935], ["Ti", 0.2067, 0.3039, 0.7645], ["Ba", 0.723, 0.2068, 0.9271], ["O", 0.3123, 0.1171, 0.6166], ["Ti", 0.1703, 0.6179, 0.938], ["Ba", 0.2014, 0.8024, 0.7564], ["Ti", 0.289, 0.6453, 0.8807], ["Ba", 0.8501, 0.6372, 0.7056], ["Ti", 0.4411, 0.4938, 0.7055], ["O", 0.573, 0.5241, 0.796], ["O", 0.4949, 0.9858, 0.9616], ["Ba", 0.1819, 0.2861, 0.8726], ["O", 0.0313, 0.8208, 0.6601], ["O", 0.3792, 0.461, 0.8364], ["Ba", 0.8277, 0.443, 0.862], ["O", 0.0842, 0.8484, 0.7162], ["O", 0.1008, 0.9452, 0.9717], ["Ti", 0.4498, 0.3687, 0.8184], ["O", 0.1682, 0.4036, 0.7952], ["O", 0.0105, 0.9921, 0.6174], ["O", 0.1582, 0.8325, 0.616], ["O", 0.5001, 0.6258, 0.7403], ["Ti", 0.226, 0.0827, 0.7961], ["O", 0.0456, 0.798, 0.8564], ["O", 0.624, 0.9214, 0.9165], ["Ti", 0.9701, 0.6586, 0.6368], ["Ba", 0.4932, 0.8318, 0.7087], ["Ti", 0.2567, 0.5544, 0.8163], ["Ba", 0.6059, 0.5919, 0.9171], ["Ti", 0.228, 0.9116, 0.6913], ["O", 0.1846, 0.5221, 0.8525], ["Ba", 0.4891, 0.3237, 0.6505], ["O", 0.117, 0.3298, 0.6193], ["O", 0.0745, 0.7064, 0.9317], ["O", 0.3585, 0.0483, 0.784], ["Ti", 0.0562, 0.7363, 0.8216], ["O", 0.7319, 0.3847, 0.9627], ["O", 0.8186, 0.0297, 0.7163], ["Ba", 0.8825, 0.9539, 0.9383], ["O", 0.3487, 0.2861, 0.7849], ["O", 0.0177, 0.5414, 0.6166], ["O", 0.6981, 0.8096, 0.7841], ["O", 0.2844, 0.1549, 0.8303], ["Ba", 0.4704, 0.979, 0.6353], ["O", 0.3041, 0.331, 0.7336], ["O", 0.4119, 0.7361, 0.6153], ["Ba", 0.1042, 0.1545, 0.6989], ["O", 0.5006, 0.5096, 0.6192], ["O", 0.3587, 0.1871, 0.9613], ["Ti", 0.815, 0.1023, 0.849]]}, "definitions": "The barrier for holes is the channel's valence edge less the insulator's, and that for electrons is the insulator's conduction edge less the channel's. By our own rule, the glass's valence edge passes over one filled level for every 20 anions, which in oxides usually puts it 0.2 to 0.7 eV under the highest, and with nitrogen can put it further. Its conduction edge passes over up to as many empty levels that are spread over fewer than ten atoms.", "run_times": ["r²SCAN and HSE06 on the channel's crystal (4 atoms): 11 s on 16 vCPUs (Intel Xeon).", "melt, quench and vibrations of the glass with PET-MAD, 6 runs (100 atoms): 1,839 to 3,179 s each on 4 vCPUs (AMD EPYC).", "r²SCAN relaxation of the glass in the DFT code, 6 runs (100 atoms): 161 to 1,033 s each on 16 vCPUs (AMD EPYC, Intel Xeon).", "levels of the glass in the DFT code, once with HSE06 and twice with dielectric-dependent PBE0, 6 runs (100 atoms): 462 to 707 s each on 16 vCPUs (AMD EPYC, Intel Xeon).", "melt and quench of the insulator on the channel with PET-MAD, 10 runs (277 atoms): 1,230 to 12,108 s each on 16 vCPUs (AMD EPYC, Intel Xeon).", "r²SCAN relaxation of the stack in the DFT code, 10 runs (367 atoms): 346 to 1,459 s each on 16 vCPUs (AMD EPYC, Intel Xeon)."]}